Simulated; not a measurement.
{"formula": "K3Au3Sb2", "space_group": "R-3m", "property": "effective masses", "method": {"name": "r²SCAN+rVV10 without spin–orbit coupling or phonons, as the bare bands' conductivity masses, averaged over each edge's carriers at 300 K", "program": "The DFT code and BoltzTraP2 26.3.1", "known_error": "In our tests against HSE06 with spin–orbit coupling, r²SCAN's mean masses were 8% off for the electrons of 12 semiconductors and 13% off for the holes of nine, which were mostly too light."}, "notes": ["A carrier's mass is the harmonic mean over directions.", "The distance to the next band is the least at one k-point, among the states within 0.1 eV of the edge.", "Spin–orbit coupling on its heavy atoms can change the masses markedly.", "Spin–orbit coupling splits a degenerate valence top, and can make the holes' density-of-states mass lighter.", "Coordinates of k are in the reciprocal axes of the conventional cell.", "The remaining notes are on the crystal's structure and ground state.", "Without spin–orbit coupling, a narrow gap in r²SCAN+rVV10 of a compound of Sb, Te, Hg or Tl can be too wide as well as too narrow.", "With spin–orbit coupling a gap in r²SCAN+rVV10 is usually too narrow, so it needn't be nearer the real one than the gap without."], "caution": "Some of these results are doubtful; see the notes after them.", "values": {"electron_mass_mₑ": 0.22, "electron_masses_by_direction_mₑ": {"in the ab plane": 0.15, "along c": 4.6}, "electron_density_of_states_mass_mₑ": 0.43, "effective_density_of_conduction_states_at_300_K_per_cm3": 7.1e+18, "conduction_bottom_at": "zone-boundary point k = (0, 0, 1.5)", "distance_to_the_next_conduction_band_eV": 0.79, "hole_mass_mₑ": 0.53, "hole_masses_by_direction_mₑ": {"in the ab plane": 0.62, "along c": 0.42}, "hole_density_of_states_mass_mₑ": 2.0, "effective_density_of_valence_states_at_300_K_per_cm3": 7.3e+19, "valence_top_at": "zone-boundary point k = (0, 0, 1.5)", "distance_to_the_next_valence_band_eV": 0.0}, "structure": {"cell": {"a": 6.154, "c": 21.542}, "sites": [["K", "3a", 0, 0, 0], ["K", "6c", 0, 0, 0.4204], ["Au", "9d", 0.5, 0, 0.5], ["Sb", "6c", 0, 0, 0.2599]], "relaxed_in": "r²SCAN+rVV10", "starting_structure": "a measured one from the Crystallography Open Database"}, "ground_state": {"method": "r²SCAN+rVV10", "program": "dft", "energy_above_hull_meV_per_atom": 0, "magnetic_order": "none"}, "notes_on_the_results": {"notes": ["Two bands meet at the valence top.", "HSE06 puts the valence top at zone-boundary point k = (0, 0.5, 1), so the holes' masses may differ from these."]}, "run_times": {"this_property": ["r²SCAN+rVV10 single point with band energies (8 atoms, 50 k-points, bands at 32 k-points): 11 s on 4 vCPUs (AMD EPYC).", "r²SCAN+rVV10 single point with band energies, 5 runs (8 atoms, 50 k-points): from 11 s (bands at 256 k-points) to 15 s (bands at 320 k-points) on 16 vCPUs (AMD EPYC), summing to 65 s.", "BoltzTraP2, band interpolation and Boltzmann transport (8 atoms, 4 bands, 720 irreducible k-points): 15 s on 4 vCPUs (AMD EPYC).", "Together these used 19 vCPU-minutes."]}}